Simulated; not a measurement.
{"formula": "Sr5Bi3F", "space_group": "I4/mcm", "property": "Seebeck coefficient against doping and temperature", "of": {"carriers": "holes"}, "method": {"name": "Boltzmann equation at a constant relaxation time, on r²SCAN's bands with spin–orbit coupling and without rVV10", "program": "The DFT code and BoltzTraP2 26.3.1", "known_error": "In our tests on six undoped semimetals at 300 K, it had the wrong sign in four, and missed the measured coefficients by 9 to 177 μV/K. In later tests with the DFT code on ScAs and WSi₂, whose bands overlap by over 1 eV, it had the right signs, and missed their small coefficients by up to 7 μV/K. In our tests on 18 doped crystals with gaps under 1 eV in r²SCAN, it missed 76 measured coefficients by 24 μV/K in the median, and nine in ten by under 100."}, "notes": ["BoltzTraP2 interpolated the bands from 83 k-points that symmetry leaves distinct, and misses further points near the edges by about 1 meV.", "Each mass is that of one parabolic band with as many holes and the same conductivity or Seebeck coefficient. Those are of the holes alone, and count the undoped crystal's own among them.", "The values without an axis are for grains of all orientations side by side.", "While one sign of carrier conducts, the coefficient depends on how the relaxation time changes with energy, and not on its length. The second set of values has scattering in proportion to the density of states, which in doped crystals missed measurements by more, nearly always falling short, and sometimes had the wrong sign.", "The highest power factor is sought among the dopings of 10¹⁷ to 10²¹ per cm³ that give the coefficient the carriers' own sign, and leave the Fermi level within 0.5 eV of the gap.", "Doping only moves the Fermi level in the static crystal's bands, which is crude at 10²¹ per cm³. Phonon drag and polarons are left out, and whether the crystal can be so doped or so heated isn't calculated.", "The remaining notes are on the crystal's structure and ground state.", "Without spin–orbit coupling, the gap in r²SCAN+rVV10 of a compound of Pb, Bi or Po can be far wider than the real one, as it is in PbTe and Bi₂Te₃.", "With spin–orbit coupling a gap in r²SCAN+rVV10 is usually too narrow, so it needn't be nearer the real one than the gap without."], "caution": "Some of these results are doubtful; see the notes after them.", "values": {"net_doping_per_cm3": [1e+18, 1e+19, 1e+20, 1e+21], "seebeck_coefficient_microvolt_per_K": {"300 K": [229, 130, 50, null], "600 K": [56, 187, 97, null], "900 K": [35, 111, 133, null]}, "seebeck_coefficient_with_scattering_by_density_of_states_microvolt_per_K": {"300 K": [33, 55, 3, null], "600 K": [-54, 31, 20, null], "900 K": [-23, -6, 31, null]}, "seebeck_coefficient_by_axis_microvolt_per_K": {"a": {"300 K": [240, 129, 52, null], "600 K": [112, 197, 99, null], "900 K": [91, 150, 136, null]}, "c": {"300 K": [86, 147, 33, null], "600 K": [-193, 66, 74, null], "900 K": [-208, -144, 100, null]}}, "conductivity_over_relaxation_time_1e18_per_ohm_m_s": {"300 K": [0.2, 1.4, 7.9, null], "600 K": [0.6, 1.2, 7.4, null], "900 K": [1.6, 1.8, 6.7, null]}, "conductivity_over_relaxation_time_by_axis_1e18_per_ohm_m_s": {"a": {"300 K": [0.28, 2.0, 11, null], "600 K": [0.74, 1.7, 10, null], "900 K": [1.9, 2.3, 9.4, null]}, "c": {"300 K": [0.042, 0.26, 1.6, null], "600 K": [0.33, 0.29, 1.3, null], "900 K": [0.88, 0.72, 1.2, null]}}, "undoped_seebeck_coefficient_microvolt_per_K": {"300 K": -11, "600 K": 12, "900 K": 24}, "undoped_seebeck_coefficient_with_scattering_by_density_of_states_microvolt_per_K": {"300 K": -124, "600 K": -61, "900 K": -24}, "undoped_seebeck_coefficient_by_axis_microvolt_per_K": {"a": {"300 K": 38, "600 K": 73, "900 K": 81}, "c": {"300 K": -226, "600 K": -214, "900 K": -213}}, "undoped_conductivity_over_relaxation_time_1e18_per_ohm_m_s": {"300 K": 0.11, "600 K": 0.59, "900 K": 1.5}, "undoped_conductivity_over_relaxation_time_by_axis_1e18_per_ohm_m_s": {"a": {"300 K": 0.14, "600 K": 0.7, "900 K": 1.9}, "c": {"300 K": 0.062, "600 K": 0.38, "900 K": 0.9}}, "undoped_carriers_of_each_sign_per_cm3": {"300 K": 2.3e+17, "600 K": 2.4e+18, "900 K": 1e+19}, "fermi_level_below_the_valence_band_top_eV": {"300 K": [-0.02, 0.06, 0.22, null], "600 K": [-0.06, 0.02, 0.2, null], "900 K": [-0.05, -0.02, 0.17, null]}, "conductivity_mass_in_electron_masses": {"300 K": [0.16, 0.2, 0.36, null], "600 K": [0.24, 0.26, 0.38, null], "900 K": [0.32, 0.33, 0.43, null]}, "seebeck_mass_in_electron_masses": {"300 K": [0.2, 0.23, 0.37, null], "600 K": [0.27, 0.28, 0.38, null], "900 K": [0.33, 0.33, 0.39, null]}, "highest_power_factor_over_relaxation_time_1e10_W_per_m_K2_s": {"300 K": 2.4, "600 K": 7.0, "900 K": 12}, "doping_at_that_power_factor_per_cm3": {"300 K": 1e+19, "600 K": 7e+19, "900 K": 1e+20}, "seebeck_coefficient_at_that_power_factor_microvolt_per_K": {"300 K": 126, "600 K": 111, "900 K": 121}, "gap_of_these_bands_eV": 0.07}, "structure": {"cell": {"a": 9.078, "c": 14.72}, "sites": [["Sr", "4c", 0, 0, 0], ["Sr", "16l", 0.1485, 0.6485, 0.1421], ["Bi", "4a", 0, 0, 0.25], ["Bi", "8h", 0.3449, 0.8449, 0], ["F", "4b", 0, 0.5, 0.25]], "relaxed_in": "r²SCAN+rVV10", "starting_structure": "a guess, made by putting other elements into another crystal's structure, and relaxing or resizing it with learned potentials"}, "ground_state": {"method": "r²SCAN+rVV10", "program": "dft", "energy_above_hull_meV_per_atom": 0, "magnetic_order": "none"}, "notes_on_the_results": {"notes": ["The undoped crystal's own electrons and holes change the coefficient by 10 μV/K or more up to 10¹⁸ per cm³ at 300 K, up to 10¹⁹ at 600 K and up to 10¹⁹ at 900 K, and the second set's often at heavier doping and lower temperature too. Those values hang on the gap, and on giving electrons and holes the same relaxation time. r²SCAN usually makes a gap too narrow. HSE06 gives these bands a gap of 0.01 eV.", "The bands have a gap of 0.07 eV, against a gap of 0.53 eV without spin–orbit coupling. A narrow gap or an overlap can change much with the method, and these results with it.", "Within 0.3 eV of their top, the valence bands have maxima at Γ (one valley).", "The undoped values hang on the gap, and the coefficient above all on the assumption that electrons and holes have the same relaxation time. At 600 and 900 K the two sets disagree even in its sign, so the bands alone don't settle it.", "A null Seebeck coefficient at one doping is where the Fermi level would lie over 0.5 eV beyond the gap, which wasn't calculated."]}, "run_times": {"this_property": ["r²SCAN single point, 2 runs (18 atoms): 10 s (16 k-points) and 26 s (75 k-points) on 4 vCPUs (AMD EPYC).", "r²SCAN single point with band energies (18 atoms, 75 k-points, bands at 42 k-points): 52 s on 16 vCPUs (AMD EPYC).", "r²SCAN single point with band energies (18 atoms, 75 k-points, bands at 7 k-points): 27 s on 4 vCPUs (AMD EPYC).", "r²SCAN+SOC single point with band energies, 4 runs (18 atoms, 32 k-points): from 16 s (bands at 12 k-points) to 1.9 min (bands at 49 k-points) on 16 vCPUs, summing to 3.9 min.", "BoltzTraP2, band interpolation and Boltzmann transport (18 atoms, 9 bands, 83 irreducible k-points): 3 s on 4 vCPUs (Intel Xeon).", "BoltzTraP2, band interpolation and search for valleys (18 atoms, 9 bands, 83 irreducible k-points): 2 s on 4 vCPUs (Intel Xeon).", "Together these used 81 vCPU-minutes."]}}